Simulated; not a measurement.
{"formula": "Mg2HfZrN4", "space_group": "P2/m", "property": "elastic stiffness", "method": {"name": "r²SCAN, from the stresses under strains of about 1% with the atoms relaxed, at 0 K", "program": "dft", "known_error": "In our tests of r²SCAN on semiconductors and insulators without moments, the bulk modulus was typically 6% from the measured one (167 crystals), and the shear modulus 4%, mostly too high (57)."}, "notes": ["The constants are the independent ones, in Voigt's notation, with x along a and y in the plane of a and b.", "The first three moduli are a polycrystal's, as Hill's means of Reuss's and Voigt's bounds, and they give the sound speeds and the Debye temperature. The hydrostatic bulk modulus is a single crystal's, in the limit of zero pressure. The minimum conductivity is Cahill's estimate of what vibrations alone would carry in the same solid fully disordered, at high temperature, and isn't the crystal's.", "An elastically stable crystal can still have unstable vibrations.", "The values leave out spin–orbit coupling.", "The remaining notes are on the crystal's structure and ground state.", "The gap in r²SCAN is typically 20 to 30% too narrow, by our tests."], "values": {"bulk_modulus_GPa": 193, "shear_modulus_GPa": 139, "young_modulus_GPa": 335, "poisson_ratio": 0.21, "elastically_stable": true, "elastic_constants_GPa": {"C11": 348, "C12": 92.3, "C13": 77.6, "C22": 459, "C23": 74.1, "C33": 459, "C44": 148, "C55": 115, "C66": 134, "C15": 31.8, "C25": -37.9, "C35": -32.1, "C46": -51.3}, "density_g_per_cm3": 6.85, "hydrostatic_bulk_modulus_GPa": 192, "bulk_modulus_bounds_GPa": [192, 195], "shear_modulus_bounds_GPa": [129, 148], "universal_anisotropy_index": 0.71, "bulk_over_shear_modulus": 1.4, "young_moduli_along_x_y_z_GPa": [303, 412, 425], "linear_compressibilities_along_x_y_z_per_TPa": [2.08, 1.53, 1.61], "longitudinal_sound_speed_km_per_s": 7.43, "transverse_sound_speed_km_per_s": 4.5, "mean_sound_speed_km_per_s": 4.97, "debye_temperature_K": 658, "minimum_lattice_thermal_conductivity_W_per_m_K": 1.8}, "structure": {"cell": {"a": 5.445, "b": 3.197, "c": 5.538, "beta": 109.82}, "sites": [["Mg", "1a", 0, 0, 0], ["Mg", "1f", 0, 0.5, 0.5], ["Hf", "1e", 0.5, 0.5, 0], ["Zr", "1g", 0.5, 0, 0.5], ["N", "2m", 0.2625, 0, 0.7561], ["N", "2n", 0.2623, 0.5, 0.2521]], "relaxed_in": "r²SCAN", "starting_structure": "a calculated one from the Alexandria database"}, "ground_state": {"method": "r²SCAN", "program": "dft", "energy_above_hull_meV_per_atom": 13, "magnetic_order": "none"}, "run_times": {"this_property": ["r²SCAN relaxation in a fixed cell for the elastic constants, 8 runs (8 atoms, 224 k-points, 3 steps): 7 to 14 s each on 16 vCPUs (AMD EPYC), summing to 82 s."]}}